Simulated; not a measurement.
{"formula": "Sr2Au4AlGe3", "space_group": "P-4m2", "property": "plasma frequency and Fermi velocity", "method": {"name": "r²SCAN", "program": "The DFT code and BoltzTraP2 26.3.1", "known_error": "In our tests on 28 metals, its plasma frequencies missed the measured ones by 13% in the median and were mostly too high, most of all in the magnets Fe and FeSn, at 1.7 and 2.6 times the measured."}, "notes": ["BoltzTraP2 interpolated the bands from 252 irreducible k-points. The sums over the Fermi surface are at 300 K, without spin–orbit coupling. The plasma frequency is Drude's, unscreened. All electrons are taken to have one mean free path λ, which isn't calculated. Correlations that make electrons heavier are left out."], "structure": {"cell": {"a": 4.447, "c": 10.769}, "sites": [["Sr", "2g", 0, 0.5, 0.2429], ["Au", "1a", 0, 0, 0], ["Au", "1b", 0.5, 0.5, 0], ["Au", "2g", 0, 0.5, 0.6286], ["Al", "1c", 0.5, 0.5, 0.5], ["Ge", "1d", 0, 0, 0.5], ["Ge", "2g", 0, 0.5, 0.8674]], "relaxed_in": "r²SCAN", "starting_structure": "a calculated one from the Alexandria database"}, "values": {"plasma_frequency_eV": 5.09, "rms_fermi_velocity_1e5_m_per_s": 7.37, "resistivity_times_mean_free_path_1e-16_ohm_m2": 14.6, "lowest_plasma_frequency_eV": 4.4, "highest_plasma_frequency_eV": 5.4, "resistivity_times_mean_free_path_along_best_axis_1e-16_ohm_m2": 13.1, "resistivity_times_mean_free_path_along_worst_axis_1e-16_ohm_m2": 19.1}, "ground_state": {"method": "r²SCAN", "program": "dft", "energy_above_hull_meV_per_atom": 16, "magnetic_order": "none"}, "notes_on_the_results": {"notes": ["The plasma frequency is 5.40 eV in the ab plane and 4.40 along c, with a root mean square of 5.09. On their own k-mesh, these sums have 0.39 states per eV and atom at the Fermi level.", "The resistivity times λ is 13.1 × 10⁻¹⁶ Ω m² in the ab plane and 19.1 along c, with a harmonic mean of 14.6."]}, "run_times": {"this_property": ["r²SCAN single point with band energies (10 atoms, 200 k-points, bands at 50 k-points): 28 s on 4 vCPUs (AMD EPYC).", "r²SCAN single point with band energies, 4 runs (10 atoms, 200 k-points): from 18 s (bands at 105 k-points) to 37 s (bands at 320 k-points) on 16 vCPUs (AMD EPYC), summing to 2.1 min.", "BoltzTraP2, band interpolation and Boltzmann transport, 3 runs (10 atoms, 6 bands): from 8 s (252 irreducible k-points) to 9 s (105 irreducible k-points) on 4 vCPUs (AMD EPYC), summing to 26 s.", "Together these used 37 vCPU-minutes."]}}